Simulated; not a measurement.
{"formula": "ZrNbAs", "space_group": "Pmmn", "property": "optical response and colour of a metal", "method": {"name": "r²SCAN", "program": "dft", "known_error": "In our tests on 21 metals, its reflectance near 633 nm missed the measured one by 4 percentage points in the median, but by 19 to 28 in copper, TiN and AuAl₂, and in an earlier test by 38 in VN."}, "notes": ["The spectrum is that of independent particles, without local fields or spin–orbit coupling. The free electrons' damping isn't calculated, but taken as 0.1 eV. The transitions between bands are smeared by 0.1 eV, and their lifetimes, which would smooth peaks and dips, are left out.", "A reflectance is a flat surface's at normal incidence, and the colour is that of its mirror reflection in daylight. They and ε are means over polarisations. The film is free-standing and has that mean ε, and the sunlight is AM1.5G. The sphere is far smaller than the wavelength, and a value for a range is a mean over photon energy.", "The lowest plasmon is taken as the first energy at which ε₁ rises through zero with an ε₂ under 2, or under 5 if that zero is sharp. The strongest peak of energy loss can lie far higher. Over 8 eV ε₁ often grazes zero, so the plasmon can be many eV wide, and another zero could have counted. Its energy hasn't been tested against measurement."], "caution": "The crystal's structure or ground state is in some doubt; see the notes after the results.", "structure": {"origin_choice": 2, "cell": {"a": 3.658, "b": 4.058, "c": 7.428}, "sites": [["Zr", "2a", 0.25, 0.25, 0.142], ["Nb", "2b", 0.25, 0.75, 0.5061], ["As", "2a", 0.25, 0.25, 0.7679]], "relaxed_in": "r²SCAN", "starting_structure": "a calculated one from the Alexandria database"}, "values": {"unscreened_plasma_energy_of_free_electrons_eV": 3.82, "least_unscreened_plasma_energy_over_polarisations_eV": 3.26, "polarisation_of_plasmon_and_onset": "along a", "lowest_plasmon_eV": 19.53, "interband_onset_eV": null, "reflectance_percent": {"450 nm": 53, "550 nm": 54, "633 nm": 53, "650 nm": 53}, "permittivity_at_633_nm": {"ε1": 3.3, "ε2": 22}, "interband_ε2": {"0.5 eV": 78, "0.75 eV": 52, "1 eV": 34, "1.25 eV": 27, "1.5 eV": 27, "2 eV": 22, "3 eV": 19, "5 eV": 8.9}, "colour_CIELAB": {"L*": 78, "a*": -2, "b*": 1, "C*": 2}, "sunlight_absorbed_by_an_opaque_piece_percent": 42, "daylight_through_a_10_nm_film_percent": 20, "width_of_hyperbolic_range_eV": 0.0, "absorption_of_a_small_sphere_in_water_um2_per_um3": {"400 to 700 nm": 12, "700 to 1350 nm": 5.1}, "mean_interband_ε2_from_800_to_2500_nm": 40}, "ground_state": {"method": "r²SCAN", "program": "dft", "energy_above_hull_meV_per_atom": 61, "magnetic_order": "none"}, "notes_on_the_results": {"notes": ["The free electrons' plasma energy is 3.82 eV (4.1 along a, 4.0 along b and 3.3 along c). The plasmon is given for light polarised along a, where the crystal conducts best. That polarisation's ε₁ first rises through zero at 1.48 eV, but with an ε₂ of 20 that is too damped to count as a plasmon. The lowest zero that is sharp, or has little loss, is the plasmon at 19.53 eV.", "Up to 8 eV, the mean ε₂ of the transitions between bands has a local peak of 11 at 6.3 eV. For light polarised along a, the ε₂ of the transitions between bands is already over 1 at 0.3 eV, the lowest energy that is looked at, so no onset is given. A clear window, in which it stays under 1 just above the plasmon, is looked for only where the plasmon lies under 5 eV.", "At 633 nm, by axis, ε is 7.4 + 19i along a, 5.5 + 19i along b and −2.9 + 29i along c. Depending on the polarisation, it reflects 48% along a, 49% along b and 61% along c, a contrast of 13 points.", "The absorption of a small sphere of it in water has no strong, clear peak between 0.5 and 5 eV, but rises to 52 μm² per μm³ by 5 eV. The sphere's plasmon needs ε₁ near −3.5 and a small ε₂.", "From 1.73 eV to 3.18 eV, ε₁ is negative for one polarisation and positive for another, and that is the widest of several such stretches. But to count as hyperbolic it has to be larger in size than ε₂ in both, and no such range is 0.05 eV wide. Within that stretch it comes nearest at 2.91 eV, where ε is 4.4 + 19i along a, 0.24 + 20i along b and −3.9 + 17i along c.", "The remaining notes are on the crystal's structure and ground state.", "The crystal lies 61 meV per atom above another structure of this formula, one built by analogy with a form of ZrNbP, in space group Pnma."]}, "run_times": {"this_property": ["r²SCAN single point with independent-particle optics (6 atoms, 540 k-points, 270-point k-mesh for the optics, 95 bands, k·p interpolation between the k-points): 56 s on 4 vCPUs (Intel Xeon)."]}}